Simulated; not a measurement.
{"formula": "BaAg2CrS4", "space_group": "I222", "property": "orbital make-up of the electronic states", "method": {"name": "r²SCAN, with Löwdin's projections of the states", "program": "our DFT code", "known_error": "In our tests on 61 crystals, our DFT code and VASP agreed within 0.05 eV on a centre and 1 point on a share nine times in ten, but another choice of orbitals often changes a share by 10 to 60% of itself, and typically moves a centre by 0.1 eV, or by 0.3 for an early metal's d and 0.7 for a metal's p."}, "notes": ["Our DFT code projects the states on free atoms' orbitals, made orthogonal by Löwdin's method, and our own script averages over energy, so counts and shares are approximate.", "A shell's centre is the mean energy of the middle 80% of its filled states, over all its element's atoms, and its marks are the means around their 10% and 90% points. Its count includes its share of the bonds, so a formally empty shell has one too.", "Energies are from the valence-band top, and states are counted down to −12 eV, or −17 for Ba 5p, Cr 3d and S 3p. A shell may have gaps between its marks, so its centre is a mean and needn't be a level. Weight in a distant band can pull a mark far out, and the centre too.", "The shares of the highest filled and the lowest empty state are means over any states that are degenerate with them. Those within 0.3 eV can differ, since a flatter band nearby can outweigh that state.", "The rest of the states lies in shells that aren't named, such as most elements' outer s, or in no orbital, as between the atoms. Most metals' empty p shells aren't projected on, so their neighbours' counts and shares take in part of that weight.", "The empty d shell of Ba is projected on for the shares, and not for the counts.", "The d shell of Ba is wide enough to take in part of the neighbours' states, so its weight in the filled states can be too high.", "These states are calculated without spin–orbit coupling, which would split Ba 5p.", "The remaining notes are on the crystal's structure and ground state.", "r²SCAN can choose the wrong magnetic order, or give one to a crystal that really has none."], "caution": "The crystal's structure or ground state is in some doubt; see the notes after the results.", "structure": {"cell": {"a": 6.543, "b": 7.079, "c": 8.098}, "sites": [["Ag", "4i", 0, 0, 0.3138], ["Ba", "2b", 0.5, 0, 0], ["Cr", "2d", 0, 0.5, 0], ["S", "8k", 0.1844, 0.3134, 0.1577]], "relaxed_in": "r²SCAN", "starting_structure": "a calculated one from the Open Quantum Materials Database"}, "values": {"filled_shells": {"Ag 4d": {"electrons_per_atom": 9.8, "centre_eV": -4.35, "lower_mark_eV": -5.5, "upper_mark_eV": -2.7}, "Ba 5p": {"electrons_per_atom": 6.0, "centre_eV": -13.38, "lower_mark_eV": -14.1, "upper_mark_eV": -12.7}, "Cr 3d": {"electrons_per_atom": 4.7, "centre_eV": -3.35, "lower_mark_eV": -6.3, "upper_mark_eV": -1.2}, "S 3p": {"electrons_per_atom": 4.9, "centre_eV": -3.55, "lower_mark_eV": -5.5, "upper_mark_eV": -1.5}}, "shares_within_0.3_eV_of_the_valence_band_top_percent": {"S 3p": 61, "Ag 4d": 23, "Cr 3d": 7, "Ba 5d": 1, "the rest": 8}, "shares_within_0.3_eV_of_the_conduction_band_bottom_percent": {"Cr 3d": 48, "S 3p": 37, "Ba 5d": 3, "Ag 4d": 2, "the rest": 10}, "shares_of_the_highest_filled_state_percent": {"S 3p": 68, "Ag 4d": 26, "Cr 3d": 1, "the rest": 5}, "shares_of_the_lowest_empty_state_percent": {"Cr 3d": 45, "S 3p": 35, "Ba 5d": 8, "Ag 4d": 2, "the rest": 9}, "other_spins_edge_below_the_valence_band_top_eV": 0.01, "other_spins_edge_above_the_conduction_band_bottom_eV": 0.72, "top_and_bottom_have_opposite_spins": true}, "ground_state": {"method": "r²SCAN", "program": "our DFT code", "energy_above_hull_meV_per_atom": 73, "magnetic_order": "ferromagnetic", "kind_of_order_is_decided_in_this_method": false}, "notes_on_the_results": {"notes": ["The highest energy at which Ba 5p holds most of the states is −13.56 eV, with no empty range between that and the next filled states.", "The remaining notes are on the crystal's structure and ground state.", "The magnetic order is undecided, since the lowest states are too close to rank with confidence.", "Calculated moments can open a gap as narrow as this crystal's in one that is really a metal, as r²SCAN's do in TaSe₂, though a real gap may also be wider."]}, "run_times": {"this_property": ["Our DFT code, r²SCAN single point with density of states, 2 runs (8 atoms, 6×6×6 k-mesh, 12×12×12 k-mesh for the density of states, spin-polarised): 64 to 69 s each on 16 vCPUs (AMD EPYC).", "Of these, the runs added for the analysis of the shells (methods run: r²SCAN) used 18 vCPU-minutes.", "Of these, the runs added for the analysis of the band edges (methods run: r²SCAN) used 17 vCPU-minutes.", "A calculation may also rest on runs that weren't added for it."]}}